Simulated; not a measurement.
{"compound": "Hf(hmds)2Cl2", "formula": "C12H36Cl2HfN2Si4", "g_per_mol": 570.2, "ligands_with_charges_guessed_from_their_bond_lengths": {"hmds": "C[Si](C)(C)[N-][Si](C)(C)C, bound by 1 N in the start", "Cl": "[Cl-], bound by 1 Cl in the start"}, "crystal": "This packing is hypothetical. The start is the measured structure of Ti(hmds)2Cl2 (at 173 K, Yu et al., 2009, doi:10.1021/om900070k; COD 4069189), with its Ti replaced by Hf. A real crystal of the compound, if there is one, may pack or join in another way, which would probably make it less volatile. As it's used here, it's in P2_12_12_1 and is made of molecules, with 4 C12H36Cl2HfN2Si4 in a primitive cell.", "method": "Plane-wave PAW DFT in VASP 6.6.1, at 520 eV, without spin–orbit coupling. rev-vdW-DF2 relaxed the crystal, with its cell and in its starting symmetry unless a mode at Γ proved clearly unstable, and the free molecule. r²SCAN-D4, r²SCAN+rVV10 and, in all but the dearest crystals, PBE0-D4 are single points on those structures. The compound is taken to stay this crystal and to evaporate whole: melting, other crystal forms, the loss of a ligand and decomposition weren't calculated, so a value doesn't show that it can be sublimed. Each molecule is in a cube that keeps it over 9 Å from its images, with a dipole correction. The crystal's k-mesh is 2×2×1 for its energies, in a primitive cell of 12.6×13.3×14.7 Å, and repeats over at least 10.5 Å for its relaxation. PBE0's exact exchange is cut off at 7 Å in both phases. No larger or smaller molecule was tried in the vapour. Its vibrations weren't calculated, so it has no vapour pressure, and the crystal's stability is untested.", "known_errors": ["In a check against measurements, rev-vdW-DF2 met our marks for enthalpies and temperatures, but missed our mark for changes between like compounds. They're mostly halides, carbonyls, cyclopentadienyls and β-diketonates, with no amide or alkoxide. Some vibrations, single points and gases' shapes were redone after its first scores.", "On 69 measured crystals the enthalpy's mean error was 13% in rev-vdW-DF2, 13% in r²SCAN-D4, 19% in r²SCAN+rVV10 and 11% in PBE0-D4, with biases of +8%, +3%, +17% and +3%. Part of that is the measurements', as two of one compound differ by 13% on average, in the 39 that have several. In rev-vdW-DF2 the change between 92 like pairs was off by 14 kJ/mol (81% of its mean size), with the right sign in 40 of the 53 changes of 10 kJ/mol or more.", "On 29, the kelvins at which a measured pressure is reached were off by 8%, 12%, 8% and 12%, in that order of methods, and the pressures by a mean 1.0, 1.6, 1.0 and 1.7 powers of ten. For the 16 metal-organics, hypothetical packings included, log10 of the calculated pressure over the measured one averaged +1.2, +1.9, +0.1 and +2.4, and 9 M(acac)3's entropies of sublimation were 12 to 20% too high, which r²SCAN+rVV10's high enthalpies offset.", "Hypothetical packings were off by 24% in 25 enthalpies and 15% in 6 temperatures, in rev-vdW-DF2. The worst temperature, ZrBr4's, was off by -44%.", "A second DFT program, our DFT code, repeated 44 early crystals' static energies on the same structures. It differed by a mean 1.5% in r²SCAN+rVV10, but was always lower in rev-vdW-DF2: by 4 to 7% for compounds with carbon, and by up to 18% for halides.", "In small crystals, 680 eV (six tested) or finer grids (five) moved the static energies by 0.6% at most. Another 3 Å on the least vacuum and the mesh's least repeat (eleven) moved them by up to 0.3%, or 2% in SbI3. A larger cell for the vibrations moved six crystals' entropies by up to 1.6%, and their lowest optical modes by up to 7%, but in 39 whose first cell had forces of over 0.04 eV/Å it moved the entropy by up to 6%, and in 17 of those a low mode by 10 to 58%. ", "For a random 30 early molecules of over 35 atoms, a longer search of the gas's shapes, from another seed, gained at most 0.6 kJ/mol (0.3% of the static energy). "], "spin": {"net_unpaired_electrons": "0", "about": "No other spin of the crystal's own molecule was calculated."}, "sublimation": [{"change": "Hf(hmds)2Cl2, crystal → Hf(hmds)2Cl2, gas", "static_energy_kJ_per_mol": {"rev-vdW-DF2": 119.1, "r²SCAN-D4": 100.6, "r²SCAN+rVV10": 116.1, "PBE0-D4": 102.9, "range": "18.5 kJ/mol, 17% of their mean size"}, "enthalpy_at_298_K_kJ_per_mol_guessed_as_2RT_less": {"rev-vdW-DF2": 114.1, "r²SCAN-D4": 95.6, "r²SCAN+rVV10": 111.2, "PBE0-D4": 97.9, "range": "18.5 kJ/mol, 18% of their mean size"}}], "parts_of_the_first_static_energy_kJ_per_mol": {"parting_the_rigid_molecules_in_rev-vdW-DF2": 125.1, "their_relaxing_in_the_gas_in_rev-vdW-DF2": -6.0, "the_D4_term_of_r²SCAN-D4": 75.9, "the_D4_term_of_PBE0-D4": 121.0}, "in_rev-vdW-DF2": {"mean_bonds_Å": {"relaxed_crystal": {"Hf–Cl": 2.36, "Hf–N": 2.019}, "gas": {"Hf–Cl": 2.35, "Hf–N": 2.028}}, "crystal": {"density_g_per_cm3": 1.549, "short_contacts_between_molecules_Å": {"Cl···H": 2.84, "C···H": 2.79, "H···H": 2.26}, "space_group": "P2_12_12_1", "hall_symbol": "P 2ac 2ab", "cell_Å_and_degrees": [12.562, 13.25, 14.69, 90.0, 90.0, 90.0], "fractional_sites": "Hf 0.2835 0.2993 0.1910; Cl 0.4179 0.1986 0.1254; Cl 0.2667 0.4560 0.1156; Si 0.3176 0.2216 0.4050; Si 0.4146 0.4232 0.3430; Si 0.0300 0.2921 0.2174; Si 0.1255 0.1377 0.0839; N 0.3326 0.3160 0.3212; N 0.1422 0.2307 0.1700; C 0.2551 0.2729 0.5119; C 0.4508 0.1630 0.4323; C 0.2304 0.1160 0.3623; C 0.3287 0.5383 0.3552; C 0.4995 0.4111 0.4482; C 0.5125 0.4386 0.2463; C 0.0754 0.3772 0.3123; C 0.9648 0.3772 0.1316; C 0.9304 0.2017 0.2682; C 0.1920 0.0169 0.1207; C 0.9813 0.1096 0.0607; C 0.1841 0.1838 0.9736; H 0.3009 0.3354 0.5420; H 0.2495 0.2126 0.5636; H 0.1739 0.3013 0.5000; H 0.5049 0.1654 0.3731; H 0.4403 0.0830 0.4508; H 0.4906 0.2006 0.4897; H 0.1488 0.1397 0.3456; H 0.2251 0.0591 0.4170; H 0.2640 0.0779 0.3021; H 0.2823 0.5533 0.2930; H 0.3789 0.6050 0.3682; H 0.2730 0.5303 0.4128; H 0.4546 0.3969 0.5112; H 0.5407 0.4841 0.4568; H 0.5609 0.3524 0.4409; H 0.5667 0.3731 0.2428; H 0.5609 0.5065 0.2598; H 0.4761 0.4490 0.1788; H 0.1111 0.3371 0.3702; H 0.0032 0.4155 0.3375; H 0.1311 0.4371 0.2912; H 0.8900 0.4085 0.1592; H 0.9458 0.3393 0.0670; H 0.0182 0.4410 0.1158; H 0.8706 0.1766 0.2183; H 0.8874 0.2406 0.3234; H 0.9682 0.1340 0.2976; H 0.2790 0.0252 0.1263; H 0.1758 0.9566 0.0708; H 0.1615 0.9915 0.1873; H 0.9406 0.0727 0.1178; H 0.9775 0.0574 0.0022; H 0.9356 0.1772 0.0414; H 0.1422 0.2523 0.9507; H 0.1738 0.1258 0.9202; H 0.2696 0.2012 0.9780"}, "gas": {"Hf(hmds)2Cl2": {"search": "The learned potential OrbMol-v2 relaxed 40 shaken starts, with any groups turned, and no other isomer tried. DFT relaxed the shape that it has in the crystal's start, and the potential's lowest. The second ended lower, by 1.2 kJ/mol.", "ligand_atoms_at_bonding_distance": "Hf has 2 Cl and 2 N", "dipole_D": 2.74, "structure_Å": "Hf 0.442 0.124 -0.468; Cl 0.474 -0.842 -2.609; Cl 2.252 1.610 -0.278; Si -0.712 -2.536 1.033; Si 2.272 -1.833 1.430; Si -1.579 1.891 1.392; Si -2.053 1.894 -1.662; N 0.651 -1.433 0.814; N -1.210 1.275 -0.223; C -0.318 -4.282 0.444; C -2.172 -1.985 -0.022; C -1.275 -2.567 2.830; C 2.370 -3.521 2.263; C 3.483 -1.879 -0.010; C 2.825 -0.578 2.716; C -0.289 1.291 2.628; C -1.495 3.771 1.475; C -3.264 1.288 1.977; C -0.789 2.638 -2.842; C -3.019 0.523 -2.511; C -3.295 3.260 -1.283; H 0.274 -4.262 -0.485; H -1.265 -4.801 0.221; H 0.224 -4.885 1.185; H -2.544 -0.975 0.200; H -2.995 -2.694 0.174; H -1.954 -2.042 -1.101; H -1.700 -1.597 3.134; H -0.455 -2.803 3.524; H -2.059 -3.330 2.968; H 1.605 -3.686 3.037; H 3.353 -3.572 2.761; H 2.322 -4.350 1.544; H 3.160 -2.616 -0.764; H 4.479 -2.184 0.354; H 3.602 -0.908 -0.512; H 2.867 0.446 2.319; H 3.836 -0.842 3.070; H 2.154 -0.579 3.590; H -0.210 0.200 2.716; H -0.584 1.686 3.616; H 0.715 1.692 2.413; H -1.327 4.071 2.523; H -2.411 4.269 1.132; H -0.649 4.156 0.882; H -4.068 1.529 1.264; H -3.521 1.758 2.941; H -3.270 0.197 2.128; H -1.308 3.077 -3.711; H -0.068 1.903 -3.230; H -0.223 3.444 -2.347; H -3.799 0.116 -1.848; H -2.378 -0.309 -2.836; H -3.520 0.931 -3.405; H -2.811 4.213 -1.026; H -4.012 3.008 -0.488; H -3.878 3.424 -2.206"}}}, "doubts": ["Hf is larger than Ti, and has few and small ligands here, so the real compound may well form bridges, and be far less volatile."], "run_times": ["r²SCAN single point on a molecule, to choose its spin, in VASP (57 atoms): 71 s on 16 vCPUs (AMD EPYC).", "rev-vdW-DF2 relaxation of a crystal and its cell in VASP (228 atoms): 2,448 s on 32 vCPUs (AMD EPYC).", "single points on a crystal, up to r²SCAN+rVV10, in VASP (228 atoms): 507 s on 32 vCPUs (Intel Xeon).", "single points on a crystal, up to PBE0, in VASP (228 atoms): 4,398 s on 32 vCPUs (AMD EPYC).", "rev-vdW-DF2 single point on a molecule in its crystal's shape, in VASP (57 atoms): 216 s on 16 vCPUs (AMD EPYC).", "a search of a molecule's shapes, with the learned potential OrbMol-v2 (57 atoms): 187 s on 8 vCPUs (AMD EPYC).", "rev-vdW-DF2 relaxation of a molecule in VASP, 2 runs (57 atoms): 623 to 1,261 s each on 16 vCPUs (AMD EPYC).", "single points on a molecule, up to r²SCAN+rVV10, in VASP (57 atoms): 487 s on 16 vCPUs (Intel Xeon).", "single points on a molecule, up to PBE0, in VASP (57 atoms): 643 s on 16 vCPUs (Intel Xeon)."]}